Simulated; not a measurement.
{"material": "HfO2 with La on 12.5% of the cation sites, Ge on 6.25% of the cation sites and compensating vacancies on 3.12% of the O sites, stress-free", "series": ["Fluorite oxides with 4 La on cation sites, 2 Ge on cation sites and 2 anion vacancies, in a cell of 32 formula units, stress-free: the host changes", "HfO2 with 4 X on cation sites, 2 Ge on cation sites and 2 anion vacancies, in a cell of 32 formula units, stress-free: the element X changes", "HfO2 with 4 La on cation sites, 2 X on cation sites and 2 anion vacancies, in a cell of 32 formula units, stress-free: the element X changes", "HfO2 with 2n La on cation sites, n Ge on cation sites and n anion vacancies, in a cell of 32 formula units, stress-free: the number n changes"], "method": "Plane-wave PAW DFT in our DFT code, with static nuclei, in a neutral periodic cell of 32 formula units, Hf26La4Ge2O62. Structures were searched with the learned potential PET-MAD, which also proposed the steps, and relaxed on r²SCAN+rVV10's forces at the k-point (¼, ¼, ¼). Values in r²SCAN, PBEsol and LDA are each relaxed again in that functional, on its own lattice, and HSE06's are single points on the r²SCAN+rVV10 structures. Energies, gaps and charges are taken on four k-points that include Γ, after a search for lower electronic states, which also tries spin in the main method, and in the others if the gap is narrow. A gap is between the last filled and the first empty level there, a defect's included. The smooth cutoff is centred at 570 eV, or 510 eV in HSE06. The cell's edges are free and its angles held, but for the monoclinic phase's own. The polar phase's long axis is a, its polar and spacer layers alternate along b, and its polar axis is c. Space groups are those of the pure oxides. Each phase was tested for a plateau by relaxing its atoms further, towards 0.001 eV/Å, and then its cell if they moved, and any fall of over 0.5 meV per formula unit was kept. The cations are in one fixed quasi-random arrangement. Coordinations are Hoppe's effective ones, with their weighted bond lengths. PET-MAD tried each compensating vacancy or guest anion on each site in turn, separately in each stress-free phase. With several such vacancies that reaches only a few of their arrangements, so a phase's lowest one may lie several to tens of meV per formula unit under the one that is given. The search for the tetragonal phase leans against forms in which Hf and Zr lose their eighth bond, and of two searches for a sevenfold phase, one that keeps it whole is preferred to one that half collapses. Two cells' levels are lined up by the mean electrostatic potential at their O atoms. There is no vibrational, surface or interface energy.", "known_errors": ["The checks against measurements give mean differences, for r²SCAN+rVV10 unless another method is named. Our marks were set beforehand. A value's is in brackets, and changes between compositions or stresses have to be within 50% of their size, with 80% going the right way.", "The polar phase's lattice constants, against measured ones of HfO2 with Ce, Y or Zr and of ZrO2: 0.6% off on 16 values (mark 1%). This met our marks.", "The HSE06 gap, against a film of Hf0.5Zr0.5O2: 6% too high on 1 value (mark 10%). This met our marks.", "The tetragonal phase's energy over the monoclinic's at 0 K, against the heats of that change in hot HfO2 and ZrO2: 28% too high on 2 values (mark 30%); the change is 98% off. This missed our marks.", "Whether the dopants with which one lab found a high remanent polarisation (Y, La, Sr, Ba, Nd, Sm and Er) favour polar over monoclinic HfO2, at 6.25%, more than those with a low one (Al, Ga, In, Mg, Co and Ni): 42 of 42 pairs go the right way. This met our marks. The order within either group wasn't tested.", "Which way HfO2's phases move with more Y, Sr, Ba, Mg or Ce, against experiment: 5 of 6 go the right way. This met our marks. The wrong one is Mg's.", "Other dopants weren't checked, nor the effects of vacancies or strain.", "VASP's r²SCAN+rVV10 differs by 6% on 23 energies (of 36 meV per formula unit on average).", "In undoped crystals, on 33 energies (of 47 meV per formula unit on average), the differences from the RPA are 6% for r²SCAN+rVV10, 33% for r²SCAN, 13% for PBEsol, 35% for LDA and 50% for HSE06.", "A doped cell's stress-free phases are searched twice, the second time harder. So a lower form may remain.", "Another quasi-random arrangement of the dopants changed 84 energies between phases by 24% on average, and 28 meV per formula unit at most."], "doubts": ["Some of these results are doubtful; see the notes after them."], "energy_over_the_polar_phase_meV_per_formula_unit": {"monoclinic (P2₁/c)": {"r²SCAN+rVV10": 8.9, "r²SCAN": -0.2, "PBEsol": -6.8, "HSE06": -8.2, "methods_agree_on_the_sign": "no among these, but the polar phase isn't kept in LDA"}, "antipolar orthorhombic (Pbca)": {"r²SCAN+rVV10": -3.0, "r²SCAN": 3.0, "PBEsol": -2.4, "HSE06": 5.2, "methods_agree_on_the_sign": "no among these, but the polar phase isn't kept in LDA"}, "tetragonal (P4₂/nmc)": {"r²SCAN+rVV10": -44.3, "r²SCAN": -38.5, "PBEsol": -44.3, "HSE06": -44.2, "methods_agree_on_the_sign": "yes among these, but the polar phase isn't kept in LDA"}}, "lowest_of_these": {"r²SCAN+rVV10": "tetragonal", "r²SCAN": "tetragonal", "PBEsol": "tetragonal", "HSE06": "tetragonal"}, "r²SCAN+rVV10_over_the_polar_phase_in_two_other_quasi_random_arrangements_searched_once_meV_per_formula_unit": [{"monoclinic": -25.7, "antipolar": 11.2, "tetragonal": -48.3}, "no polar phase was found"], "changes": {"from": "HfO2, stress-free", "the monoclinic (P2₁/c) phase's energy over the polar phase's, in meV per formula unit": {"r²SCAN+rVV10": 53.1, "r²SCAN": 61.5, "PBEsol": 54.0, "HSE06": 61.1, "methods_agree_on_the_sign": "yes among these, but the polar phase isn't kept in LDA"}, "the antipolar orthorhombic (Pbca) phase's energy over the polar phase's, in meV per formula unit": {"r²SCAN+rVV10": 16.8, "r²SCAN": 19.0, "PBEsol": 14.3, "HSE06": 18.6, "methods_agree_on_the_sign": "yes among these, but the polar phase isn't kept in LDA"}, "the tetragonal (P4₂/nmc) phase's energy over the polar phase's, in meV per formula unit": {"r²SCAN+rVV10": -125.6, "r²SCAN": -121.2, "PBEsol": -119.6, "HSE06": -121.4, "methods_agree_on_the_sign": "yes among these, but the polar phase isn't kept in LDA"}, "the polar phase's gap, in eV": {"r²SCAN+rVV10": -0.71, "r²SCAN": -0.69, "PBEsol": -0.68, "HSE06": -0.73, "methods_agree_on_the_sign": "yes among these, but the polar phase isn't kept in LDA"}, "the polar phase's last filled and first empty levels, in eV": {"HSE06": [0.17, -0.57]}}, "phases": {"polar orthorhombic (Pca2₁)": {"search": "PET-MAD relaxed 347 starts, of which 151 kept this phase, and r²SCAN+rVV10 refined 18.", "r²SCAN+rVV10": {"a_b_c_A": [5.31, 5.114, 5.097], "volume_per_cation_site_A3": 34.6, "by_element": {"La": {"coordination": 6.6, "bond_A": 2.41, "bader_charge_e": 2.15}, "Hf": {"coordination": 6.2, "bond_A": 2.112, "bader_charge_e": 2.72}, "Ge": {"coordination": 4.7, "bond_A": 1.853, "bader_charge_e": 2.5}, "O": {"coordination": 2.9, "bond_A": 2.098, "bader_charge_e": -1.36}}, "mean_anion_shifts_from_fluorite_A": {"tetragonal_along_a": 0.36, "polar_along_c": 0.164, "antipolar_along_c": 0.226}, "rms_shift_from_the_pure_phase_A": 0.31}, "r²SCAN": {"a_b_c_A": [5.345, 5.121, 5.116]}, "PBEsol": {"a_b_c_A": [5.298, 5.113, 5.094]}, "gap_eV": {"r²SCAN+rVV10": 4.27, "r²SCAN": 4.29, "PBEsol": 3.7, "HSE06": 5.41}, "lowest_sites_found": [{"what": "anion vacancy", "bonded_sites": ["Hf", "Hf", "Hf", "La"], "nearest_dopant_A": 2.2, "nearest_vacancy_A": 6.1}, {"what": "anion vacancy", "bonded_sites": ["Hf", "Hf", "Hf", "La"], "nearest_dopant_A": 2.2, "nearest_vacancy_A": 6.1}]}, "monoclinic (P2₁/c)": {"search": "PET-MAD relaxed 187 starts, of which 171 kept this phase, and r²SCAN+rVV10 refined 18.", "r²SCAN+rVV10": {"a_b_c_A": [5.354, 5.149, 5.166], "angles_deg": [90.0, 90.0, 98.0], "volume_per_cation_site_A3": 35.25, "by_element": {"La": {"coordination": 6.4, "bond_A": 2.389, "bader_charge_e": 2.15}, "Hf": {"coordination": 6.4, "bond_A": 2.119, "bader_charge_e": 2.71}, "Ge": {"coordination": 5.3, "bond_A": 1.902, "bader_charge_e": 2.49}, "O": {"coordination": 3.1, "bond_A": 2.11, "bader_charge_e": -1.36}}}, "r²SCAN": {"a_b_c_A": [5.38, 5.167, 5.176], "angles_deg": [90.0, 90.0, 98.1]}, "PBEsol": {"a_b_c_A": [5.346, 5.15, 5.171], "angles_deg": [90.0, 90.0, 98.3]}, "LDA": {"a_b_c_A": [5.255, 5.103, 5.148], "angles_deg": [90.0, 90.0, 98.6]}, "gap_eV": {"r²SCAN+rVV10": 3.98, "r²SCAN": 4.05, "PBEsol": 3.35, "LDA": 3.36, "HSE06": 5.09}, "last_filled_and_first_empty_levels'_shifts_from_the_polar_phase_eV": {"HSE06": [-0.03, -0.35]}, "lowest_sites_found": [{"what": "anion vacancy", "bonded_sites": ["Ge", "Hf", "La"], "nearest_dopant_A": 2.0, "nearest_vacancy_A": 8.6}, {"what": "anion vacancy", "bonded_sites": ["Hf", "Hf", "La"], "nearest_dopant_A": 2.1, "nearest_vacancy_A": 8.6}]}, "antipolar orthorhombic (Pbca)": {"search": "PET-MAD relaxed 275 starts, of which 199 kept this phase, and r²SCAN+rVV10 refined 6.", "r²SCAN+rVV10": {"a_b_c_A": [5.266, 5.063, 5.124], "volume_per_cation_site_A3": 34.15, "by_element": {"La": {"coordination": 7.1, "bond_A": 2.431, "bader_charge_e": 2.15}, "Hf": {"coordination": 6.5, "bond_A": 2.124, "bader_charge_e": 2.72}, "Ge": {"coordination": 4.4, "bond_A": 1.846, "bader_charge_e": 2.5}, "O": {"coordination": 3.1, "bond_A": 2.108, "bader_charge_e": -1.36}}}, "r²SCAN": {"a_b_c_A": [5.279, 5.087, 5.143]}, "PBEsol": {"a_b_c_A": [5.256, 5.067, 5.123]}, "gap_eV": {"r²SCAN+rVV10": 4.24, "r²SCAN": 4.33, "PBEsol": 3.62, "HSE06": 5.4}, "last_filled_and_first_empty_levels'_shifts_from_the_polar_phase_eV": {"HSE06": [-0.08, -0.09]}, "lowest_sites_found": [{"what": "anion vacancy", "bonded_sites": ["Hf", "Hf", "La"], "nearest_dopant_A": 2.0, "nearest_vacancy_A": 5.3}, {"what": "anion vacancy", "bonded_sites": ["Hf", "Hf", "La"], "nearest_dopant_A": 2.0, "nearest_vacancy_A": 5.3}]}, "tetragonal (P4₂/nmc)": {"search": "PET-MAD relaxed 235 starts, of which 191 kept this phase, and r²SCAN+rVV10 refined 18.", "r²SCAN+rVV10": {"a_b_c_A": [5.18, 5.144, 5.132], "volume_per_cation_site_A3": 34.19, "by_element": {"La": {"coordination": 7.5, "bond_A": 2.438, "bader_charge_e": 2.15}, "Hf": {"coordination": 6.5, "bond_A": 2.132, "bader_charge_e": 2.72}, "Ge": {"coordination": 4.0, "bond_A": 1.784, "bader_charge_e": 2.5}, "O": {"coordination": 3.0, "bond_A": 2.107, "bader_charge_e": -1.36}}, "rms_shift_from_the_pure_phase_A": 0.38, "share_of_Hf_and_Zr_with_eight_bonds_of_those_that_vacancies_allow": 0.21}, "r²SCAN": {"a_b_c_A": [5.197, 5.158, 5.146]}, "PBEsol": {"a_b_c_A": [5.172, 5.141, 5.126]}, "LDA": {"a_b_c_A": [5.124, 5.097, 5.08]}, "gap_eV": {"r²SCAN+rVV10": 4.54, "r²SCAN": 4.58, "PBEsol": 4.04, "LDA": 3.97, "HSE06": 5.7}, "last_filled_and_first_empty_levels'_shifts_from_the_polar_phase_eV": {"HSE06": [-0.11, 0.18]}, "lowest_sites_found": [{"what": "anion vacancy", "bonded_sites": ["Hf", "Hf", "Hf", "Hf"], "nearest_dopant_A": 4.2, "nearest_vacancy_A": 6.5}, {"what": "anion vacancy", "bonded_sites": ["Hf", "Hf", "Hf", "Hf"], "nearest_dopant_A": 4.3, "nearest_vacancy_A": 6.5}]}, "non-polar orthorhombic (Pbcn)": {"search": "PET-MAD relaxed 395 starts, of which 63 kept this phase, and r²SCAN+rVV10 refined 5.", "not_found": "In r²SCAN+rVV10 it relaxed to a structure nearer to the tetragonal phase. It ended 0.36 Å rms from the pure tetragonal phase, with 2 atoms over 0.7 Å from its sites, and 25% of the way to the polar phase. That end lies at -10.2 meV per formula unit from the polar phase."}}, "r²SCAN+rVV10_structure_of_the_polar_phase": {"cell_A": [[10.62, 0.0, 0.0], [0.0, 10.228, 0.0], [0.0, 0.0, 10.194]], "fractional_positions": {"La": "0.9983 0.0178 0.0126; 0.5024 0.4938 0.4956; 0.4965 0.7474 0.7596; 0.7546 0.4893 0.2326", "Hf": "0.0168 0.9970 0.5047; 0.0184 0.2673 0.2669; 0.9902 0.2441 0.7378; 0.0186 0.5073 0.9889; 0.0137 0.5155 0.4986; 0.9937 0.7423 0.2536; 0.9731 0.7461 0.7473; 0.2313 0.0062 0.2612; 0.2326 0.0061 0.7587; 0.2623 0.2519 0.9955; 0.2636 0.2336 0.4978; 0.2328 0.5149 0.7437; 0.2718 0.7514 0.0087; 0.2617 0.7393 0.5011; 0.5239 0.0130 0.0019; 0.5069 0.0071 0.4987; 0.4800 0.2444 0.7479; 0.4840 0.4877 0.0268; 0.4847 0.7512 0.2555; 0.7325 0.9954 0.2596; 0.7328 0.0119 0.7357; 0.7525 0.2552 0.9785; 0.7714 0.2366 0.4855; 0.7499 0.4875 0.7436; 0.7698 0.7555 0.0037; 0.7624 0.7360 0.4948", "Ge": "0.2238 0.5108 0.2475; 0.4931 0.2364 0.2556", "O": "0.1552 0.1591 0.1426; 0.1110 0.1383 0.3888; 0.1393 0.1387 0.6298; 0.1151 0.1627 0.8763; 0.0770 0.4261 0.1651; 0.1708 0.3909 0.3838; 0.0816 0.3998 0.6514; 0.1704 0.4056 0.9103; 0.1570 0.6449 0.1362; 0.1122 0.6391 0.3783; 0.1281 0.6460 0.6250; 0.0996 0.6420 0.8719; 0.0758 0.9076 0.1948; 0.1747 0.9003 0.4295; 0.0632 0.9087 0.6784; 0.1784 0.9048 0.9242; 0.4143 0.1410 0.1334; 0.3531 0.0834 0.3910; 0.3866 0.1176 0.6260; 0.3598 0.1089 0.8840; 0.3224 0.4085 0.1369; 0.4110 0.3169 0.3802; 0.3291 0.3583 0.6470; 0.4159 0.3462 0.9067; 0.4080 0.6426 0.1168; 0.3405 0.6061 0.3500; 0.3635 0.6132 0.6260; 0.3538 0.6026 0.8864; 0.3250 0.8618 0.1804; 0.4312 0.8295 0.4352; 0.3125 0.8581 0.6667; 0.4245 0.8594 0.9425; 0.6930 0.1044 0.0959; 0.5975 0.1308 0.3459; 0.6414 0.1457 0.6036; 0.6078 0.1460 0.8660; 0.5736 0.3540 0.1564; 0.6729 0.3769 0.4090; 0.5845 0.3941 0.6892; 0.6657 0.4223 0.9248; 0.6362 0.6290 0.0707; 0.6241 0.6530 0.3567; 0.6542 0.6300 0.6290; 0.5771 0.9003 0.1685; 0.6732 0.9074 0.4280; 0.5676 0.9319 0.6701; 0.6695 0.8970 0.9037; 0.8668 0.1173 0.3439; 0.8904 0.1079 0.6130; 0.8524 0.1336 0.8587; 0.8745 0.2884 0.1289; 0.9221 0.3625 0.4049; 0.8334 0.3427 0.6444; 0.9103 0.3811 0.8794; 0.9068 0.6282 0.1081; 0.8734 0.6177 0.3743; 0.8899 0.6061 0.6214; 0.8285 0.6304 0.8607; 0.8359 0.8605 0.1635; 0.9214 0.8505 0.4175; 0.8148 0.8492 0.6601; 0.9187 0.8485 0.9066"}}, "notes_on_the_results": {"doubts": ["The cell that is listed as the polar phase is strongly distorted, and lies 35% of the way to the tetragonal phase. The other energies count from it.", "In LDA, the polar phase distorted past our own limits for counting it as that phase, or changed its variant. It ended 0.31 Å rms from the pure polar phase, with 5 atoms over 0.7 Å from its sites, and 36% of the way to the tetragonal phase.", "The cell that is listed as the monoclinic phase is strongly distorted, and lies 25% of the way to the polar phase.", "In LDA, the antipolar phase distorted past our own limits for counting it as that phase. It ended 0.30 Å rms from the pure antipolar phase, with 5 atoms over 0.7 Å from its sites, and 18% of the way to another variant of it.", "The cell that is listed as tetragonal is so only on average. It has distorted with the cell's own period, and only 21% of the Hf and Zr that could have eight bonds keep them. An undistorted tetragonal phase would lie higher."]}, "run_times": ["one phase's search with PET-MAD, and its r²SCAN+rVV10 relaxations in our DFT code, 20 runs (94 atoms): 1,113 to 7,576 s each on 8 vCPUs (AMD EPYC, Intel Xeon).", "tighter r²SCAN+rVV10 relaxations of the phases in our DFT code, 11 runs (94 atoms): 78 to 270 s each on 8 vCPUs (AMD EPYC, Intel Xeon).", "r²SCAN+rVV10 single points in our DFT code, with a search for lower electronic states and Bader charges (94 atoms): 1,494 s on 8 vCPUs (AMD EPYC).", "the phases, bands and saddle relaxed again in r²SCAN, in our DFT code, with steps from PET-MAD (94 atoms): 246 s on 8 vCPUs (AMD EPYC).", "tighter r²SCAN relaxations of the phases in our DFT code (94 atoms): 267 s on 8 vCPUs (AMD EPYC).", "r²SCAN single points in our DFT code, with a search for lower electronic states (94 atoms): 365 s on 8 vCPUs (AMD EPYC).", "the phases, bands and saddle relaxed again in PBEsol, in our DFT code, with steps from PET-MAD (94 atoms): 401 s on 8 vCPUs (Intel Xeon).", "tighter PBEsol relaxations of the phases in our DFT code (94 atoms): 437 s on 8 vCPUs (Intel Xeon).", "PBEsol single points in our DFT code, with a search for lower electronic states (94 atoms): 179 s on 8 vCPUs (Intel Xeon).", "the phases, bands and saddle relaxed again in LDA, in our DFT code, with steps from PET-MAD (94 atoms): 1,412 s on 8 vCPUs (Intel Xeon).", "tighter LDA relaxations of the phases in our DFT code (94 atoms): 114 s on 8 vCPUs (AMD EPYC).", "LDA single points in our DFT code, with a search for lower electronic states (94 atoms): 174 s on 8 vCPUs (Intel Xeon).", "HSE06 single points in our DFT code, with a search for lower electronic states (94 atoms): 2,722 s on 16 vCPUs (Intel Xeon 6975P-C).", "r²SCAN+rVV10 single points in our DFT code, with a search for lower electronic states (94 atoms): 277 s on 8 vCPUs (Intel Xeon)."]}